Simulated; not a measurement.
{"material": "amorphous Al₆₂Zr₃₈ oxide", "family": "amorphous high-κ oxides", "design": {"base": "Al", "second": "Zr", "second_percent": 38, "third": null, "third_percent": 0, "fourth": null, "fourth_percent": 0, "nitrogen": 0}, "nominal_atomic_percent": {"Al": 23.05, "O": 62.83, "Zr": 14.13}, "method": "One cell of this glass, which learned potentials quenched from the melt and DFT then relaxed. One cell's values scatter about the glass's. Springs kept the hot anions from pairing. So fast a quench leaves more disorder than a real glass has, and the composition may really crystallise or unmix. VASP then calculated the cells in r²SCAN+rVV10 at one k-point, without spin. A cell counts as relaxed if no force is over 0.15 eV/Å. A learned potential proposes how the ions follow a strain or a field, and directions in which it slides are pinned. That can leave one cell's modulus a fifth too high. The moduli are Voigt's averages, an upper bound. Neighbours are counted within 1.32 times the cation's usual distance to its three nearest anions, and their means are over the cations. The mean bond length averages each kind of bond's median. The formation energy is from the elements' crystals and molecules, whose runs had their own cutoff and k-meshes, with no correction. The electrons' responses are plain r²SCAN's. The spectrum is of independent electrons on a finer mesh, with the empty bands raised by HSE06's shift. Tauc's line is fitted where α is 30,000 to 200,000 per cm, and no gap is given where it ends well below the cells' lowest transitions. The index is at 633 nm, from ε∞ in a finite field, with that spectrum's dispersion.", "check_against_measurements": {"summary": "Against measurements on dense films and bulk glasses of oxides and oxynitrides, this method's mean error, and its root-mean-square error in a change, were: density 1% low and 5% (45 cases); Young's modulus 18% low and 21% (29 cases); index 1% high and 3% (34 cases); dielectric constant κ 3% low and 37% (76 cases); Tauc gap 13% low and 23% (31 cases, and 1 with no value). Over amorphous materials of all sorts, they were 1% high and 2% for 50 bond lengths, and 1% high and 13% for 53 coordination numbers. No formation energy or thermal conductivity was compared.", "properties": {"density": {"bar": "met", "least_change_taken_as_resolved": "12%"}, "Young's modulus": {"bar": "missed, with an error in a change of 21% (23% among films), against a bar of 11% and 64% for predicting no change", "least_change_taken_as_resolved": "26%"}, "refractive index": {"bar": "missed, with an error in a change of 4.1% among films, against a bar of 3.5% and 19% for predicting no change", "least_change_taken_as_resolved": "7%"}, "dielectric constant κ": {"bar": "missed, with an error in a change of 37% (45% among films), against a bar of 15% and 90% for predicting no change", "least_change_taken_as_resolved": "57%"}, "Tauc gap": {"bar": "missed, with an error in a change of 23%, against a bar of 9% and 39% for predicting no change", "least_change_taken_as_resolved": "26%"}, "mean bond length": {"bar": "missed, with an error in a change of 2.7% among films, against a bar of 2% and 22% for predicting no change", "least_change_taken_as_resolved": "4%"}, "mean coordination number": {"bar": "missed, with an error in a change of 13% (15% among films), against a bar of 10% and 69% for predicting no change", "least_change_taken_as_resolved": "17%"}}}, "known_limit": "In the comparison with measurements, five of nine films with much La or Zr had a calculated κ of 1.6 to 1.8 times the measured one, though two of LaLuO₃ had a third too little. So a rise in κ that comes from adding either may not be real.", "atoms_in_the_cell": {"Al": 24, "O": 64, "Zr": 14}, "density_g_per_cm3": 4.203, "youngs_modulus_gpa": 152.946, "mean_coordination": 5.421, "mean_bond_length_angstrom": 1.967, "formation_energy_ev_per_atom": -3.391, "static_dielectric_constant": 13.9, "refractive_index": 1.903, "tauc_gap_ev": 5.532, "bulk_modulus_gpa": 131.347, "shear_modulus_gpa": 58.558, "electronic_dielectric_constant": 3.531, "hse06_gap_between_levels_at_gamma_ev": 5.557, "failures": [], "structure_from_the_learned_potential": {"cubic_cell_side_angstrom": 10.535, "positions_angstrom": {"Al": [[7.17, 9.576, 10.447], [8.08, 4.198, 3.386], [5.584, 7.975, 4.629], [8.922, 1.487, 9.519], [10.148, 0.143, 5.994], [8.319, 4.776, 0.325], [2.628, 1.323, 7.145], [5.213, 9.692, 6.925], [9.144, 1.366, 3.8], [3.448, 5.611, 0.405], [5.926, 5.321, 1.456], [9.669, 8.058, 6.774], [5.557, 7.782, 9.487], [3.414, 9.666, 4.904], [8.052, 7.671, 2.209], [2.654, 4.326, 8.233], [2.01, 8.368, 1.331], [7.909, 6.959, 8.386], [0.634, 10.301, 8.498], [5.993, 1.288, 9.071], [7.232, 5.886, 5.738], [7.914, 9.514, 4.61], [10.159, 5.431, 5.306], [3.154, 9.662, 9.397]], "O": [[1.136, 9.719, 2.585], [9.973, 1.561, 2.16], [0.361, 6.953, 6.011], [8.068, 5.23, 9.027], [9.216, 3.039, 10.293], [9.055, 4.268, 1.959], [0.547, 5.722, 3.862], [3.77, 1.993, 1.823], [8.158, 7.09, 6.597], [9.842, 9.671, 7.481], [2.906, 5.842, 5.227], [1.93, 8.785, 5.306], [2.168, 7.265, 2.708], [3.747, 0.161, 6.396], [10.15, 0.301, 9.913], [3.019, 9.672, 0.646], [8.191, 2.748, 4.335], [0.941, 0.838, 7.025], [8.851, 2.268, 7.914], [10.152, 4.293, 6.57], [7.475, 6.246, 1.366], [3.686, 3.732, 4.057], [5.535, 2.495, 5.28], [4.065, 5.318, 7.529], [6.043, 0.839, 2.638], [1.986, 4.69, 1.105], [2.585, 7.109, 0.067], [9.69, 7.312, 8.465], [1.441, 1.78, 0.89], [7.405, 0.726, 10.007], [1.747, 8.826, 8.561], [5.625, 9.026, 0.552], [3.271, 0.521, 3.771], [6.131, 2.835, 8.327], [4.261, 8.272, 6.023], [6.38, 4.18, 2.878], [1.298, 3.376, 9.107], [5.67, 6.205, 4.997], [4.573, 8.986, 8.573], [8.503, 5.444, 4.576], [6.674, 4.414, 6.559], [6.557, 4.164, 0.234], [7.139, 8.081, 3.641], [8.561, 10.361, 3.172], [4.235, 5.423, 1.998], [6.137, 6.645, 8.135], [1.686, 5.876, 8.161], [4.475, 8.898, 3.542], [1.199, 3.344, 3.084], [3.109, 3.022, 7.049], [4.683, 0.997, 10.136], [8.276, 8.964, 1.015], [9.713, 7.898, 2.646], [0.458, 8.478, 0.444], [3.75, 4.144, 9.76], [5.111, 6.282, 10.381], [6.413, 9.285, 5.61], [7.247, 8.425, 9.178], [10.177, 5.315, 10.374], [6.23, 0.525, 7.505], [8.411, 0.65, 5.59], [2.494, 0.743, 8.916], [0.235, 1.032, 4.539], [9.593, 8.979, 5.168]], "Zr": [[2.554, 7.167, 6.604], [1.604, 1.351, 3.002], [4.571, 4.431, 5.769], [9.923, 10.002, 1.531], [4.63, 10.222, 1.948], [5.206, 2.534, 3.254], [0.69, 6.968, 9.682], [7.217, 2.183, 6.452], [9.985, 4.019, 8.473], [0.27, 3.507, 1.171], [2.408, 5.098, 3.168], [5.857, 4.774, 8.859], [3.083, 2.222, 10.421], [0.623, 7.85, 3.952]]}}, "structure_relaxed_by_dft": {"cubic_cell_side_angstrom": 10.522, "positions_angstrom": {"Al": [[7.159, 9.566, 10.43], [8.068, 4.196, 3.389], [5.579, 7.967, 4.612], [8.901, 1.487, 9.512], [10.139, 0.137, 5.986], [8.311, 4.77, 0.327], [2.621, 1.322, 7.134], [5.212, 9.672, 6.916], [9.132, 1.365, 3.801], [3.441, 5.603, 0.409], [5.92, 5.316, 1.459], [9.658, 8.045, 6.768], [5.549, 7.769, 9.479], [3.414, 9.659, 4.896], [8.048, 7.66, 2.198], [2.646, 4.322, 8.226], [2.006, 8.364, 1.333], [7.896, 6.944, 8.377], [0.637, 10.292, 8.49], [5.971, 1.29, 9.053], [7.223, 5.88, 5.725], [7.908, 9.498, 4.603], [10.155, 5.42, 5.298], [3.151, 9.646, 9.383]], "O": [[1.144, 9.702, 2.583], [9.955, 1.575, 2.162], [0.367, 6.942, 6.008], [8.056, 5.209, 9.004], [9.199, 3.036, 10.284], [9.039, 4.263, 1.962], [0.549, 5.719, 3.854], [3.767, 1.987, 1.812], [8.143, 7.084, 6.587], [9.836, 9.652, 7.476], [2.904, 5.837, 5.232], [1.927, 8.786, 5.308], [2.174, 7.261, 2.703], [3.747, 0.166, 6.393], [10.135, 0.308, 9.902], [3.01, 9.666, 0.642], [8.184, 2.749, 4.339], [0.937, 0.838, 7.01], [8.833, 2.27, 7.909], [10.168, 4.282, 6.558], [7.47, 6.242, 1.349], [3.677, 3.719, 4.059], [5.526, 2.48, 5.272], [4.068, 5.299, 7.534], [6.044, 0.839, 2.62], [1.989, 4.685, 1.102], [2.587, 7.108, 0.067], [9.677, 7.287, 8.452], [1.429, 1.768, 0.892], [7.383, 0.728, 9.988], [1.748, 8.807, 8.54], [5.613, 9.01, 0.544], [3.286, 0.532, 3.767], [6.106, 2.831, 8.301], [4.258, 8.266, 6.005], [6.372, 4.183, 2.887], [1.293, 3.374, 9.102], [5.662, 6.204, 4.99], [4.561, 8.965, 8.556], [8.5, 5.439, 4.574], [6.671, 4.409, 6.538], [6.553, 4.15, 0.243], [7.135, 8.066, 3.629], [8.562, 10.344, 3.167], [4.234, 5.409, 2.002], [6.124, 6.634, 8.123], [1.689, 5.871, 8.155], [4.463, 8.884, 3.526], [1.202, 3.345, 3.081], [3.093, 3.02, 7.038], [4.659, 0.985, 10.111], [8.266, 8.96, 1.013], [9.707, 7.882, 2.637], [0.454, 8.474, 0.443], [3.742, 4.136, 9.753], [5.105, 6.268, 10.373], [6.405, 9.281, 5.594], [7.243, 8.409, 9.169], [10.157, 5.309, 10.369], [6.228, 0.514, 7.497], [8.407, 0.643, 5.577], [2.468, 0.731, 8.905], [0.241, 1.023, 4.53], [9.585, 8.962, 5.161]], "Zr": [[2.545, 7.172, 6.61], [1.606, 1.356, 3.001], [4.561, 4.426, 5.766], [9.912, 9.999, 1.527], [4.618, 10.215, 1.941], [5.196, 2.529, 3.248], [0.691, 6.959, 9.68], [7.198, 2.178, 6.434], [9.959, 4.016, 8.46], [0.268, 3.506, 1.174], [2.41, 5.096, 3.176], [5.842, 4.768, 8.855], [3.061, 2.221, 10.407], [0.626, 7.845, 3.946]]}}, "run_times": ["melt and quench on the learned potential PET-MAD-S 1.6 (with VASP's single points, to correct its pressure), 6 runs (97 to 102 atoms): 4,311 to 9,813 s each on 4 vCPUs (AMD EPYC).", "r²SCAN+rVV10 relaxation in VASP, 6 runs (97 to 102 atoms): 277 to 813 s each on 16 vCPUs (AMD EPYC).", "r²SCAN response to a field in VASP, 4 runs (97 to 102 atoms): 607 to 1,801 s each on 16 vCPUs (AMD EPYC, Intel Xeon).", "r²SCAN+rVV10 force constants in VASP, 4 runs (97 to 102 atoms): 388 to 607 s each on 16 vCPUs (AMD EPYC).", "r²SCAN+rVV10 elastic constants in VASP, 6 runs (97 to 102 atoms): 540 to 832 s each on 16 vCPUs (AMD EPYC, Intel Xeon).", "HSE06 levels in VASP, 4 runs (97 to 102 atoms): 161 to 235 s each on 16 vCPUs (AMD EPYC).", "r²SCAN optical spectrum in VASP, 4 runs (97 to 102 atoms): 603 to 843 s each on 16 vCPUs (AMD EPYC)."]}